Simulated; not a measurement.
{"formula": "CaFe2O4", "space_group": "Pmmn", "property": "electric field gradients and quadrupole couplings", "method": {"name": "r²SCAN+U (U = 2.5 eV on Fe)", "program": "dft", "known_error": "In our tests on 74 crystals, none a known magnet or with a U, 83 quadrupole couplings lay typically 10% from the measured ones, but small ones can be far off, and in four salts with nearly degenerate d orbitals Fe's Mössbauer splittings were mostly 1.6 to 3 times too large."}, "notes": ["The gradients are for atoms at rest. Vzz is the tensor's principal value of largest size. A coupling is the size of eQVzz/h, for the isotope's tabulated quadrupole moment Q (Stone, IAEA, INDC(NDS)-0833, 2021). A site's number counts its element's sites in the structure's order.", "The gradients are those of the magnetic state, whose order, uneven filling of the orbitals or slight distortion can give a site a gradient or an asymmetry that the structure's symmetry forbids. Where it makes a site's atoms differ, the largest is given. An NQR line leaves out the hyperfine field of that order, which would split it.", "The remaining notes are on the crystal's structure and ground state.", "In our tests on oxides, the gap in r²SCAN with a U missed measured ones by 0.5 eV on average, and was about as often too wide as too narrow.", "r²SCAN+U can choose the wrong magnetic order, or give one to a crystal that really has none."], "caution": "The crystal's structure or ground state is in some doubt; see the notes after the results.", "structure": {"origin_choice": 2, "cell": {"a": 5.954, "b": 11.119, "c": 5.171}, "sites": [["Ca", "2a", 0.25, 0.25, 0.1423], ["Ca", "2b", 0.25, 0.75, 0.4688], ["Fe", "4c", 0, 0, 0], ["Fe", "4e", 0.25, 0.016, 0.5032], ["O", "4e", 0.25, 0.0984, 0.8409], ["O", "4e", 0.25, 0.5899, 0.1822], ["O", "8g", 0.0025, 0.6044, 0.6661]], "relaxed_in": "r²SCAN+U (U = 2.5 eV on Fe)", "starting_structure": "a calculated one from the Alexandria database"}, "values": {"sites": {"Ca1": {"Vzz_1e21_V_per_m2": -3.97, "asymmetry": 0.56, "isotope": "43Ca", "quadrupole_coupling_size_MHz": 3.92, "highest_NQR_line_MHz": 0.812}, "Ca2": {"Vzz_1e21_V_per_m2": -4.62, "asymmetry": 0.49, "isotope": "43Ca", "quadrupole_coupling_size_MHz": 4.55, "highest_NQR_line_MHz": 0.951}, "Fe1": {"Vzz_1e21_V_per_m2": 3.49, "asymmetry": 0.61}, "Fe2": {"Vzz_1e21_V_per_m2": -4.02, "asymmetry": 0.58}, "O1": {"Vzz_1e21_V_per_m2": -0.9, "asymmetry": 0.13, "Vzz_axis": "at 75° to its shortest bond (to Fe)", "isotope": "17O", "quadrupole_coupling_size_MHz": 0.558, "highest_NQR_line_MHz": 0.167}, "O2": {"Vzz_1e21_V_per_m2": -1.1, "asymmetry": 0.74, "Vzz_axis": "at 55° to its shortest bond (to Fe)", "isotope": "17O", "quadrupole_coupling_size_MHz": 0.682, "highest_NQR_line_MHz": 0.188}, "O3": {"Vzz_1e21_V_per_m2": -0.73, "asymmetry": 0.75, "Vzz_axis": "at 59° to its shortest bond (to Fe)", "isotope": "17O", "quadrupole_coupling_size_MHz": 0.454, "highest_NQR_line_MHz": 0.125}}}, "ground_state": {"method": "r²SCAN+U", "program": "dft", "energy_above_hull_meV_per_atom": 46, "magnetic_order": "antiferromagnetic"}, "notes_on_the_results": {"notes": ["By Löwdin's projections, O1's p orbital along the axis of Vzz holds 1.74 electrons, and the two across it 1.72 each on average; O2's p orbital along the axis of Vzz holds 1.74 electrons, and the two across it 1.72 each on average; O3's p orbital along the axis of Vzz holds 1.73 electrons, and the two across it 1.72 each on average. These counts move charge from anions to cations, so they compare only between sites with like neighbours, and to about 0.03 electron. In our tests an imbalance of under 0.2 electron followed the gradient poorly.", "The remaining notes are on the crystal's structure and ground state.", "The crystal lies 46 meV per atom above another structure of this formula, one from the Materials Project in space group Pnma."]}, "run_times": {"this_property": ["r²SCAN+U single point with electric field gradients (28 atoms, 120 k-points, spin-polarised): 54 s on 16 vCPUs (Intel Xeon).", "r²SCAN+U single point (28 atoms, 120 k-points, spin-polarised): 1.7 min on 16 vCPUs (Intel Xeon).", "Together these used 42 vCPU-minutes."]}}